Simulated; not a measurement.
{"formula": "Y8Sb3PTe4", "space_group": "R-3m", "property": "relaxed structure and formation energy", "method": {"name": "r²SCAN+rVV10", "program": "dft"}, "notes": ["A learned potential took the relaxation's first steps, and DFT finished it. No distortion of lower symmetry was looked for, except any that an order of spins or orbitals brings, so the crystal may be unstable against one.", "The values with spin–orbit coupling rest on a further run, with no atom moved. All the others leave it out.", "The hull is built from a list of measured and predicted phases of these elements, in the same method. Most of those were relaxed by a learned potential and then loosely by DFT, which in a few left the potential's cell as it was.", "In our tests the cohesive energies of 22 transition metals missed by 0.4 eV per atom on average, and a compound carries its elements' errors in proportion.", "The states at the Fermi level are averaged over about 0.1 eV.", "A label such as Y1 counts that element's sites, in the structure's order.", "Our list of phases has no other structure of this formula, so none was compared."], "values": {"formation_energy_eV_per_atom": -1.585, "energy_above_hull_meV_per_atom": 20, "cohesive_energy_eV_per_atom": 5.13, "band_gap_eV": 0.0, "states_at_fermi_level_per_eV_per_atom": 0.44, "unenhanced_sommerfeld_coefficient_mJ_per_K2_per_mol_of_atoms": 1.03, "density_g_per_cm3": 5.9, "volume_Å3_per_atom": 28.46, "magnetic_order": "none", "formation_energy_with_spin_orbit_eV_per_atom": -1.581, "band_gap_with_spin_orbit_eV": 0.0, "states_at_fermi_level_with_spin_orbit_per_eV_per_atom": 0.44, "dimensions_of_bonding": 3, "is_polar": false, "nearest_neighbours_Å": {"Y–P": 2.85, "Y–Sb": 3.0, "Y–Te": 3.1}, "neighbours": {"Y1": "3 Sb at 3.00 Å and 3 Te at 3.10 Å", "Y2": "1 P at 2.85 Å, 2 Sb at 3.02 Å and 3 Te (2 at 3.10 and 1 at 3.26 Å) [YPTe₃, with angles of 85, 88, 93 and 178°]", "Sb": "6 Y (2 at 3.00 and 4 at 3.02 Å) [octahedron, angles 83 to 97°]", "P": "6 Y at 2.85 Å [PY₆ octahedron]", "Te1": "6 Y at 3.26 Å [TeY₆ octahedron]", "Te2": "6 Y at 3.10 Å [TeY₆ octahedron, angles 82 to 98°]"}, "shortest_distances_of_other_pairs_Å": {"Y–Y": 3.98}, "lowest_mixture_of_other_formulas": [{"formula": "Y2SbTe", "space_group": "R-3m", "share_of_atoms": 0.75, "formation_energy_eV_per_atom": -1.527, "structure_is_by_analogy": true}, {"formula": "Y2PTe", "space_group": "P6_3/mmc", "share_of_atoms": 0.25, "formation_energy_eV_per_atom": -1.838, "structure_is_by_analogy": true}], "energy_above_that_mixture_meV_per_atom": 20}, "structure": {"cell": {"a": 8.603, "c": 21.308}, "sites": [["Y", "6c", 0, 0, 0.246], ["Y", "18h", 0.158, 0.842, 0.5754], ["Sb", "9d", 0.5, 0, 0.5], ["P", "3b", 0, 0, 0.5], ["Te", "3a", 0, 0, 0], ["Te", "9e", 0.5, 0, 0]], "relaxed_in": "r²SCAN+rVV10", "before_relaxation": {"source": "a calculated one from the Alexandria database", "space_group": "R-3m", "cell": {"a": 8.66, "c": 21.394}, "sites": [["Y", "6c", 0, 0, 0.2463], ["Y", "18h", 0.1568, 0.8432, 0.5753], ["Sb", "9d", 0.5, 0, 0.5], ["P", "3b", 0, 0, 0.5], ["Te", "3a", 0, 0, 0], ["Te", "9e", 0.5, 0, 0]]}}, "notes_on_the_results": {"notes": ["Through its 3 Te, Y1 shares edges with 3 Y, and corners with 9 Y (Y–Te–Y 88 to 180°). Through its 1 P and 3 Te, Y2 shares edges with 5 Y, and corners with 10 Y (Y–P/Te–Y 88 to 180°). That count leaves out Sb.", "The formation energy is relative to hcp Y (ferromagnetic in r²SCAN+rVV10, unlike the real metal; the moments lower that metal by about 40 meV per Y atom), rhombohedral Sb, black P (measured enthalpies usually start from red P or else from white P, which lies higher) and trigonal Te.", "No lower state came from starting with parallel spins."], "on_the_method": {"known_error": "On compounds with a large volume per atom in our tests, it missed measured formation enthalpies by 0.06 eV per atom and volumes by 1.7% on average. Its competing phases and elements may have used any of our builds. Put on one zero, their energies agreed within 0.13 meV per atom in nine of ten, but about one magnetic run in fifty ended in another state."}}, "run_times": {"relaxation_and_ground_state": ["The learned potential PET-MAD, first guess at the structure, which DFT may not use (16 atoms): 17 s on 4 vCPUs (AMD EPYC).", "r²SCAN+rVV10 single point, 2 runs (16 atoms): 14 s (4×4×4 k-mesh, light settings) and 23 s (3×3×3 k-mesh, spin-polarised) on 4 vCPUs (AMD EPYC).", "r²SCAN+rVV10 single point, 3 runs (16 atoms): from 9 s (4×4×4 k-mesh, spin-polarised, light settings) to 20 s (8×8×8 k-mesh) on 16 vCPUs (AMD EPYC), summing to 39 s.", "r²SCAN+rVV10 relaxation (16 atoms, 108 k-points, 4 steps): 13 s on 16 vCPUs (AMD EPYC).", "r²SCAN+rVV10 single point with band energies (16 atoms, 5×5×5 k-mesh, bands at 65 k-points): 19 s on 16 vCPUs (AMD EPYC).", "r²SCAN+rVV10 single point with density of states (16 atoms, 50 k-points, 400-point k-mesh for the density of states): 11 s on 16 vCPUs (AMD EPYC).", "r²SCAN+rVV10+SOC single point with density of states (16 atoms, 50 k-points, 400-point k-mesh for the density of states): 34 s on 16 vCPUs (AMD EPYC).", "Together these used 35 vCPU-minutes."]}}